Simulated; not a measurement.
{"material": "Pnma Pt₂Ge₃(100) on P6/mmm BaAg₅(11-21)", "family": "joints between two conductors", "design": {"substrate": "BaAg5", "film": "Pt2Ge3", "fit": 1}, "method": "One abrupt interface between two stoichiometric slabs in vacuum, at 0 K, with the film strained to the substrate. Each crystal was relaxed beforehand in r²SCAN+rVV10 in VASP. The learned potential PET-MAD ranked its faces and endings, and with D3 chose the arrangement, and but for a ferromagnet set the film's thinning and inner displacements and each slab's far face, which DFT holds as they are. r²SCAN+rVV10 in our DFT code (PAW, 480 eV, dipole correction) relaxed up to 6 Å on each side of the interface, and the same atoms of each slab alone, for up to three pairs of endings. The values are those of the pair with the highest work of separation less what its two cuts cost in the potential.", "check_against_measurements": {"summary": "The works were compared with published values for 30 pairs. The 6 pairs of solid elements, whose values rest on estimated surface energies, were 0.27 J/m² off (root mean square), but the 24 of a metal on a carbide, nitride or boride, mostly measured as liquid drops and then raised by 28% (the median by which the solid metals' calculated surface energies exceed their liquids' measured surface tensions), were 1.3 J/m² too high on average, and their differences hardly beat predicting none (1.15 against 1.26 J/m²). The work functions of 41 faces, nearly all of elements, were 0.31 eV off, and 0.11 eV too low on average. Works between other compounds, and the distance, are unchecked. About a fifth of the library was added after this comparison: most of its magnets, ordered alloys and semimetals, every crystal of over 24 atoms, and those with Pr, Nd or a noble gas.", "properties": {"work of separation": {"bar": "missed, with an error in a change of 1.18 J/m², against a bar of 0.45 and 1.44 for predicting no change", "least_change_taken_as_resolved": "1.45 J/m²"}, "contact potential": {"bar": "missed, with an error in a change of 0.41 eV, against a bar of 0.30 and 0.82 for predicting no change", "least_change_taken_as_resolved": "0.45 eV"}}}, "known_limit": "Where a line on other endings gives only their values, their warnings weren't printed. Such an ending may have a field, charge in its bands, next to no gap or rearranged atoms, as about half of those in a test of junctions did.", "warnings": ["Nothing tests whether the two crystals would react, or whether this interface could be grown. Other faces, endings or oxygen contents can give very different values."], "caution": "Some of these results are doubtful; see the notes after them.", "substrate": {"formula": "BaAg5", "space_group": "P6/mmm", "lattice_lengths_A": [5.825, 5.825, 4.541], "face": "(11-21)", "cells_in_the_ending": 1, "outer_planes_before_relaxing": "BaAg₄, Ag at 1.2 Å, BaAg₄ at 2.5 Å", "bare_work_function_eV": 3.31}, "film": {"formula": "Pt2Ge3", "space_group": "Pnma", "lattice_lengths_A": [16.372, 3.434, 6.205], "face": "(100)", "cells_in_the_ending": 1, "outer_planes_before_relaxing": "Pt, Ge at 1.0 Å, Ge at 1.6 Å, Pt at 2.6 Å", "bare_work_function_eV": 4.69}, "fit": "5 cells of Pt₂Ge₃(100) on 2 of BaAg₅(11-21), with [01-1] along [1-213], in 108.8 Å² and 160 atoms; the film is strained by +4.3% and −2.0% in the plane and −0.7% along its normal", "values": {"work_of_separation_J_per_m2": 1.96, "shortest_distance_across_A": 2.57, "contact_potential_eV": 1.38}, "standard_errors": {}, "definitions": {"work_of_separation_J_per_m2": "The energy to part the interface into two relaxed slabs, with the film still strained.", "shortest_distance_across_A": "The shortest distance between an atom of the substrate and one of the film.", "contact_potential_eV": "The film's work function less the substrate's, on the bare faces that join."}, "search": ["the learned potential PET-MAD, with D3's dispersion, relaxed 64 placings of 4 pairs of endings, and has a work of separation of 2.03 J/m² for this one", "BaAg₅ ends, before relaxing and in one cell of its face, in BaAg₄, Ag at 1.2 Å, BaAg₄ at 2.5 Å", "Pt₂Ge₃ ends, before relaxing and in one cell of its face, in Pt, Ge at 1.0 Å, Ge at 1.6 Å, Pt at 2.6 Å"], "other_endings": ["in the same DFT with BaAg₅ ending in Ag, BaAg₄ at 1.2 Å, Ag at 2.5 Å, which ranks 0.16 J/m² behind: contact potential +1.37 eV and work of separation 1.80 J/m²", "in the same DFT with Pt₂Ge₃ ending in Ge, Ge at 0.7 Å, Pt₂ at 1.8 Å, Ge at 3.0 Å, which ranks 0.26 J/m² behind: contact potential +1.49 eV and work of separation 1.70 J/m²"], "bonding": "shortest distance across 2.57 Å (Ge–Ag, the film's atom first); contacts within 1.17 times their covalent radii and 0.7 Å of both atoms' shortest: Ge–Ag 12.9 per nm² at 2.57–3.07 Å, Pt–Ag 10.1 per nm² at 2.72–3.14 Å, Ge–Ba 4.6 per nm² at 3.15–3.60 Å, Pt–Ba 1.8 per nm² at 3.25–3.41 Å", "structure": {"cell_A": [[7.386, 0.0, 0.0], [-0.989, 14.738, 0.0], [0.0, 0.0, 40.32]], "symbols": "Ag Ba Ag Ag Ag Ag Ag Ba Ag Ag Ag Ag Ag Ba Ag Ag Ag Ag Ag Ba Ag Ag Ag Ag Ag Ba Ag Ag Ag Ag Ag Ba Ag Ag Ag Ag Ag Ba Ag Ag Ag Ag Ag Ba Ag Ag Ag Ag Ag Ba Ag Ag Ag Ag Ag Ba Ag Ag Ag Ag Ge Ge Pt Pt Ge Ge Pt Ge Ge Pt Ge Ge Pt Pt Ge Ge Pt Ge Ge Pt Ge Ge Pt Pt Ge Ge Pt Ge Ge Pt Ge Ge Pt Pt Ge Ge Pt Ge Ge Pt Ge Ge Pt Pt Ge Ge Pt Ge Ge Pt Ge Ge Pt Pt Ge Ge Pt Ge Ge Pt Ge Ge Pt Pt Ge Ge Pt Ge Ge Pt Ge Ge Pt Pt Ge Ge Pt Ge Ge Pt Ge Ge Pt Pt Ge Ge Pt Ge Ge Pt Ge Ge Pt Pt Ge Ge Pt Ge Ge Pt", "substrate_atoms": 60, "positions_from_the_learned_potential_A": [[0.4, 6.53, 6.6], [2.9, 4.19, 7.19], [0.52, 1.75, 7.48], [5.18, 6.73, 7.48], [3.09, 0.51, 7.53], [6.59, 4.25, 7.53], [5.35, 1.9, 8.63], [0.04, 6.87, 9.91], [5.06, 4.39, 9.9], [2.85, 2.03, 9.9], [0.28, 3.18, 9.92], [3.74, 6.88, 9.92], [2.54, 4.53, 11.11], [5.09, 2.15, 12.34], [2.3, 7.06, 12.34], [-0.0, 4.6, 12.34], [4.84, 5.83, 12.34], [1.4, 2.15, 12.34], [-0.28, 7.12, 13.58], [2.22, 4.89, 14.9], [0.02, 2.38, 14.87], [4.56, 7.23, 14.77], [2.59, 1.16, 14.72], [5.94, 4.81, 14.94], [4.87, 2.41, 16.07], [-0.69, 14.57, 17.06], [4.54, 4.75, 17.55], [2.2, 2.52, 17.13], [-0.2, 3.87, 17.44], [3.69, 0.03, 17.22], [-0.09, 13.9, 6.6], [2.4, 11.56, 7.19], [0.03, 9.12, 7.48], [4.69, 14.1, 7.48], [2.59, 7.88, 7.53], [6.1, 11.62, 7.53], [4.86, 9.27, 8.63], [-0.46, 14.24, 9.91], [4.57, 11.76, 9.9], [2.35, 9.4, 9.9], [-0.22, 10.55, 9.92], [3.24, 14.25, 9.92], [2.04, 11.9, 11.11], [4.59, 9.52, 12.34], [1.8, 14.43, 12.34], [-0.49, 11.97, 12.34], [4.35, 13.2, 12.34], [0.9, 9.52, 12.34], [-0.75, 14.55, 13.53], [1.75, 12.21, 14.74], [-0.51, 9.69, 14.76], [4.13, 14.64, 14.78], [2.0, 8.4, 14.76], [5.4, 12.13, 14.72], [4.23, 9.76, 15.87], [6.64, 7.58, 17.44], [3.93, 12.25, 17.17], [1.53, 9.95, 16.97], [6.41, 11.09, 17.14], [3.13, 7.32, 17.27], [3.68, 13.52, 33.72], [-0.07, 13.52, 33.1], [5.2, 12.42, 32.0], [1.39, 0.97, 31.87], [5.75, 14.66, 30.83], [1.94, 14.6, 30.12], [5.76, 12.75, 29.15], [0.46, 13.81, 28.22], [4.16, 13.81, 27.55], [1.37, 0.96, 26.6], [5.62, 14.63, 25.65], [2.05, 14.69, 24.96], [5.79, 12.8, 23.93], [0.88, 0.69, 23.71], [3.56, 13.57, 22.73], [0.01, 13.56, 22.04], [5.2, 12.61, 21.09], [1.34, 14.26, 19.98], [4.41, 13.98, 19.17], [7.35, 0.44, 20.19], [3.0, 1.73, 33.72], [6.63, 1.73, 33.1], [4.51, 0.63, 32.0], [7.1, 3.92, 31.87], [5.06, 2.87, 30.83], [1.25, 2.81, 30.12], [5.07, 0.96, 29.15], [7.16, 2.02, 28.22], [3.47, 2.02, 27.55], [7.09, 3.91, 26.6], [4.93, 2.84, 25.65], [1.37, 2.9, 24.96], [5.1, 1.01, 23.93], [6.57, 3.69, 23.72], [2.85, 1.8, 22.58], [6.61, 1.8, 22.13], [4.41, 0.66, 21.01], [0.96, 2.59, 19.55], [3.95, 2.23, 19.02], [5.95, 3.13, 20.11], [1.32, 4.67, 33.72], [4.95, 4.67, 33.1], [2.84, 3.58, 32.0], [5.42, 6.87, 31.87], [3.39, 5.82, 30.83], [6.96, 5.76, 30.12], [3.4, 3.91, 29.15], [5.49, 4.97, 28.22], [1.8, 4.97, 27.55], [5.41, 6.86, 26.6], [3.25, 5.79, 25.65], [-0.31, 5.85, 24.96], [3.43, 3.96, 23.93], [4.92, 6.53, 23.73], [1.22, 4.69, 22.56], [4.93, 4.71, 21.97], [2.81, 3.66, 20.89], [6.6, 5.47, 19.82], [2.05, 5.34, 18.78], [4.17, 6.17, 19.96], [-0.35, 7.62, 33.72], [3.28, 7.62, 33.1], [1.16, 6.52, 32.0], [3.75, 9.82, 31.87], [1.71, 8.77, 30.83], [5.29, 8.71, 30.12], [1.72, 6.85, 29.15], [3.81, 7.92, 28.22], [0.12, 7.92, 27.55], [3.74, 9.81, 26.6], [1.58, 8.74, 25.65], [5.4, 8.79, 24.96], [1.75, 6.9, 23.93], [3.26, 9.53, 23.7], [-0.41, 7.57, 22.69], [3.39, 7.63, 22.02], [1.21, 6.64, 20.95], [4.94, 8.53, 20.21], [1.64, 8.65, 19.45], [3.67, 9.76, 18.63], [5.36, 10.57, 33.72], [1.6, 10.57, 33.1], [-0.51, 9.47, 32.0], [2.07, 12.76, 31.87], [0.04, 11.71, 30.83], [3.61, 11.65, 30.12], [0.05, 9.8, 29.15], [2.14, 10.86, 28.22], [5.83, 10.86, 27.55], [2.06, 12.75, 26.6], [-0.1, 11.68, 25.65], [3.73, 11.74, 24.96], [0.08, 9.85, 23.93], [1.53, 12.46, 23.72], [5.34, 10.56, 22.56], [1.74, 10.61, 22.04], [-0.23, 9.37, 20.99], [3.12, 11.51, 20.17], [-0.52, 11.42, 19.6], [1.46, 12.34, 18.49]], "relaxed_positions_A": [[0.4, 6.53, 6.6], [2.9, 4.19, 7.19], [0.52, 1.75, 7.48], [5.18, 6.73, 7.48], [3.09, 0.51, 7.53], [6.59, 4.25, 7.53], [5.35, 1.9, 8.63], [0.04, 6.87, 9.91], [5.06, 4.39, 9.9], [2.85, 2.03, 9.9], [0.28, 3.18, 9.92], [3.74, 6.88, 9.92], [2.54, 4.53, 11.11], [5.09, 2.15, 12.34], [2.3, 7.06, 12.34], [0.0, 4.6, 12.34], [4.84, 5.83, 12.34], [1.4, 2.15, 12.34], [-0.27, 7.13, 13.57], [2.18, 4.92, 14.95], [0.01, 2.37, 14.88], [4.6, 7.24, 14.79], [2.58, 1.14, 14.72], [5.93, 4.8, 14.92], [4.82, 2.43, 16.05], [-0.7, 14.61, 17.08], [4.52, 4.81, 17.53], [2.21, 2.52, 17.12], [-0.29, 3.73, 17.42], [3.7, 0.01, 17.22], [-0.09, 13.9, 6.6], [2.4, 11.56, 7.19], [0.03, 9.12, 7.48], [4.69, 14.1, 7.48], [2.59, 7.88, 7.53], [6.1, 11.62, 7.53], [4.86, 9.27, 8.63], [-0.46, 14.24, 9.91], [4.57, 11.76, 9.9], [2.35, 9.4, 9.9], [-0.22, 10.55, 9.92], [3.24, 14.25, 9.92], [2.04, 11.9, 11.11], [4.59, 9.52, 12.34], [1.8, 14.43, 12.34], [-0.49, 11.97, 12.34], [4.35, 13.2, 12.34], [0.9, 9.52, 12.34], [-0.76, 14.56, 13.53], [1.77, 12.2, 14.76], [-0.49, 9.67, 14.79], [4.13, 14.63, 14.8], [2.03, 8.43, 14.74], [5.43, 12.13, 14.72], [4.27, 9.77, 15.9], [6.66, 7.57, 17.52], [3.94, 12.24, 17.21], [1.56, 9.95, 17.0], [6.44, 11.1, 17.15], [3.15, 7.36, 17.22], [3.68, 13.5, 33.73], [-0.07, 13.5, 33.1], [5.2, 12.41, 32.0], [1.38, 0.96, 31.87], [5.75, 14.65, 30.83], [1.93, 14.59, 30.12], [5.76, 12.74, 29.15], [0.46, 13.8, 28.22], [4.16, 13.8, 27.55], [1.37, 0.95, 26.6], [5.61, 14.62, 25.65], [2.05, 14.68, 24.97], [5.79, 12.78, 23.94], [0.9, 0.64, 23.72], [3.56, 13.55, 22.72], [0.01, 13.51, 22.04], [5.2, 12.56, 21.08], [1.36, 14.24, 20.01], [4.45, 14.0, 19.21], [7.4, 0.44, 20.27], [3.0, 1.71, 33.73], [6.63, 1.71, 33.1], [4.51, 0.62, 32.0], [7.1, 3.91, 31.87], [5.06, 2.86, 30.83], [1.25, 2.8, 30.12], [5.07, 0.95, 29.15], [7.16, 2.01, 28.22], [3.47, 2.01, 27.55], [7.08, 3.9, 26.6], [4.93, 2.83, 25.65], [1.37, 2.89, 24.97], [5.1, 0.99, 23.94], [6.58, 3.66, 23.76], [2.85, 1.8, 22.6], [6.62, 1.78, 22.18], [4.41, 0.66, 21.01], [1.02, 2.57, 19.51], [4.04, 2.2, 18.96], [6.02, 3.05, 20.13], [1.32, 4.66, 33.73], [4.95, 4.66, 33.1], [2.83, 3.56, 32.0], [5.42, 6.86, 31.87], [3.39, 5.81, 30.83], [6.96, 5.75, 30.12], [3.4, 3.89, 29.15], [5.49, 4.95, 28.22], [1.8, 4.95, 27.55], [5.41, 6.85, 26.6], [3.25, 5.77, 25.65], [-0.31, 5.83, 24.97], [3.43, 3.94, 23.94], [4.94, 6.48, 23.75], [1.22, 4.68, 22.53], [4.94, 4.67, 21.95], [2.85, 3.6, 20.86], [6.48, 5.44, 19.89], [2.04, 5.39, 18.7], [4.05, 6.22, 20.01], [-0.35, 7.61, 33.73], [3.28, 7.61, 33.1], [1.16, 6.51, 32.0], [3.75, 9.8, 31.87], [1.71, 8.75, 30.83], [5.28, 8.69, 30.12], [1.72, 6.84, 29.15], [3.81, 7.9, 28.22], [0.12, 7.9, 27.55], [3.73, 9.79, 26.6], [1.58, 8.72, 25.65], [5.4, 8.78, 24.97], [1.75, 6.89, 23.94], [3.27, 9.48, 23.71], [-0.4, 7.55, 22.72], [3.37, 7.58, 22.08], [1.18, 6.63, 20.9], [4.96, 8.55, 20.23], [1.68, 8.66, 19.46], [3.72, 9.77, 18.65], [5.36, 10.55, 33.73], [1.6, 10.56, 33.1], [-0.52, 9.46, 32.0], [2.07, 12.75, 31.87], [0.04, 11.7, 30.83], [3.61, 11.64, 30.12], [0.05, 9.79, 29.15], [2.14, 10.85, 28.22], [5.83, 10.85, 27.55], [2.06, 12.74, 26.6], [-0.1, 11.67, 25.65], [3.73, 11.73, 24.97], [0.08, 9.84, 23.94], [1.54, 12.44, 23.73], [5.34, 10.54, 22.6], [1.75, 10.58, 22.05], [-0.21, 9.34, 20.99], [3.11, 11.51, 20.17], [-0.48, 11.4, 19.66], [1.44, 12.34, 18.47]], "largest_force_eV_per_A": 0.038}, "notes_on_the_results": {"warnings": ["The interface has rearranged, moving an atom of Pt in Pt₂Ge₃ by 2.0 Å. The work includes that, and another search could end elsewhere."]}, "run_times": ["structure search with the learned potential PET-MAD and D3 (160 atoms): 484 s on 16 vCPUs (AMD EPYC).", "r²SCAN+rVV10 relaxation of a slab in our DFT code, 7 runs (60 to 160 atoms): 107 to 960 s each on 16 vCPUs (AMD EPYC).", "r²SCAN+rVV10 single point of a slab in our DFT code, 7 runs (60 to 160 atoms): 45 to 463 s each on 16 vCPUs (AMD EPYC, Intel Xeon)."]}